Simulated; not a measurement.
{"formula": "Tl2HI2", "space_group": "C2/m", "property": "refractive index and optical absorption", "method": {"name": "r²SCAN with spin–orbit coupling, by independent particles, with the shift that would give HSE06's gap without the coupling, and without excitons, local fields or phonons", "program": "dft", "known_error": "In our tests it missed 15 measured gaps of compounds of Tl, Pb or Bi by 0.4 eV on average, mostly too low, and eight refractive indices were 4% too high."}, "notes": ["Each transition is smeared by 0.1 eV, which limits how well an onset is placed.", "In our tests on five halides of Tl or Pb, HSE06's gap with the coupling was 0.4 to 1.0 eV narrower than the measured one.", "The remaining notes are on the crystal's structure and ground state.", "Without spin–orbit coupling, the gap in r²SCAN+rVV10 of a halide of Tl or Pb is typically about 10% too narrow.", "With spin–orbit coupling a gap in r²SCAN+rVV10 is usually too narrow, so it needn't be nearer the real one than the gap without."], "values": {"refractive_index_at_long_wavelengths": 2.48, "electronic_permittivity": 6.14, "refractive_index_at_589_nm": 2.81, "refractive_index_at_589_nm_by_polarisation": {"at 4° from c": 2.69, "along b": 2.84, "nearly perpendicular to the bc plane": 2.9}, "birefringence_at_long_wavelengths": 0.145, "birefringence_at_589_nm": 0.206, "abbe_number": null, "onset_of_direct_absorption_at_1_per_μm_eV": 2.28, "onset_above_band_gap_eV": 0.04, "onset_of_direct_absorption_at_10_per_μm_eV": 2.75, "direct_absorption_at_589_nm_per_μm": 0, "efficiency_of_an_ideal_solar_cell_0.5_μm_thick_by_direct_absorption_percent": 16.1}, "structure": {"cell": {"a": 10.64, "b": 7.825, "c": 8.169, "beta": 96.64}, "sites": [["Tl", "8j", 0.1009, 0.2365, 0.7313], ["H", "4g", 0, 0.4524, 0], ["I", "4i", 0.1813, 0, 0.0978], ["I", "4i", 0.3318, 0, 0.5968]], "relaxed_in": "r²SCAN+rVV10", "starting_structure": "a calculated one from the Alexandria database"}, "ground_state": {"method": "r²SCAN+rVV10", "program": "dft", "energy_above_hull_meV_per_atom": 67, "magnetic_order": "none"}, "notes_on_the_results": {"notes": ["Every transition is moved up by 0.29 eV, which without the coupling would make the least direct gap 2.58 eV, as in HSE06. The coupling narrows r²SCAN's least direct gap by 0.33 eV, to 1.97 eV, which the shift makes 2.26 eV. It narrows r²SCAN's band gap by 0.31 eV, and the same change turns the 2.56 eV in HSE06 into 2.24 eV.", "Some polarisation reaches 1 per μm at 2.26 eV, and at 2.40 eV all of them do, a spread of 0.15 eV. The first polarisation lies at 21° from a and the last at 30° from c, 88° apart.", "Up to 9 eV, the mean ε₂, smoothed by 0.1 eV, has a peak of 8.8 at 4.2 eV.", "The mean index rises by 0.4039 from 656 to 486 nm, for an Abbe number of 4.5, which doesn't count, since the crystal absorbs at or near those wavelengths.", "Sunlight (AM1.5G) offers 9.9 mA/cm² above the band gap of 2.24 eV, of which a film 500 nm thick on a mirror, with no reflection at its front, absorbs 9.0. With only the radiative loss of a perfect absorber with that gap, a film's efficiency would be 16.1%.", "Without the coupling, by the same functional and shift, absorption would reach 1 per μm at 2.68 eV, which is 0.12 eV above its band gap of 2.56 eV; the spread between polarisations would be 0.32 eV; the index at 589 nm would be 2.61; a film's efficiency would be 8.9%."]}, "run_times": {"this_property": ["r²SCAN single point, 2 runs (10 atoms): 7 s (30 k-points) and 19 s (128 k-points) on 4 vCPUs (Intel Xeon).", "r²SCAN single point with band energies (10 atoms, 30 k-points, bands at 78 k-points): 15 s on 16 vCPUs (Intel Xeon).", "r²SCAN single point with band energies, 3 runs (10 atoms, 30 k-points): from 10 s (bands at 20 k-points) to 14 s (bands at 32 k-points) on 4 vCPUs (Intel Xeon), summing to 35 s.", "HSE06 single point with band energies (10 atoms, 30 k-points, bands at 5 k-points): 34 s on 16 vCPUs (Intel Xeon).", "r²SCAN+SOC single point with band energies (10 atoms, 30 k-points, with a search for the band edges over many further k-points): 21 s on 16 vCPUs (Intel Xeon).", "r²SCAN+SOC single point with independent-particle optics (10 atoms, 36 k-points, 972-point k-mesh for the optics, 240 bands): 12 min on 16 vCPUs (Intel Xeon).", "r²SCAN single point with independent-particle optics (10 atoms, 36 k-points, 972-point k-mesh for the optics, 120 bands): 53 s on 16 vCPUs (Intel Xeon).", "r²SCAN single point with independent-particle optics (10 atoms, 60 k-points, 120 bands, k·p interpolation between the k-points): 84 s on 4 vCPUs (Intel Xeon).", "Together these used 4.0 vCPU-hours."]}}